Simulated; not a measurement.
{"step": "CCHCHCHCO* → CHCHCHC* + CO*", "face": "Rh(111)", "about": "Part of a network of reactions for the thermal atomic layer deposition of Rh on itself. The slab was cut from the crystal at rev-vdW-DF2's lattice (a = 3.811 Å), and is 6.6 Å thick, with its lowest 50% of atoms held. In rev-vdW-DF2's tests of this slab with Cl, CO and an adatom, a finer k-mesh than the energies' moved an energy of adsorption by up to 0.01 eV (0.6%), a wider cell (where the site was the same) by 0.04 eV (2.1%), and more held layers by 0.06 eV (3.0%), where the percentages are of those energies' mean size. The clean slab has no moment in rev-vdW-DF2, but r²SCAN+rVV10 has a magnetic state that is 3 meV an atom lower, which isn't used.", "method": "Plane-wave PAW DFT in our DFT code. rev-vdW-DF2 made the structures and vibrations, from starts that learned potentials proposed, and r²SCAN+rVV10, optB88-vdW and RPBE are single points on those structures. optB88-vdW is close kin to rev-vdW-DF2, so their agreement shows little, and RPBE has no dispersion, so it binds large fragments too weakly. A star marks what is adsorbed. Each fragment is alone in its cell on a clean face, where a film that grows is crowded and rough. Energies are electronic, with no zero-point energy unless they say so. The slab is Rh64, with its lowest 32 atoms held, in a cell of 1.01 nm² by 22.5 Å, with a dipole correction. Its k-mesh is 2×2 shifted for structures and 3×3 shifted for energies, which are extrapolated from a Gaussian smearing of 0.2 eV. Each energy had a search for lower electronic states. rev-vdW-DF2's also tested for a magnet, and the other methods have spin only where it found one. Wavenumbers are with the slab held still, so by the reduced mass the stretch of a bond to one of its atoms is too low, by up to about half where that atom is much the lighter. Reactants and products are each at their lowest found, and apart, from runs that aren't among those timed here. Atoms count as bonded within 1.22 times the sum of their covalent radii plus 0.1 Å, and hollows of different stacking aren't told apart.", "search": "The learned potential PET-MAD began 18 scans and 40 guesses with the bonds half made, and refined the lowest, which it also tried at 24 other places. Another learned potential climbed from 32 copies of the lowest tops. DFT tried 3 of the lowest paths, and a lower one may exist. Moves between sites and conformers are taken to be faster than the step. One calculator jumped between all these structures, which is the likely cause of any warning on its trajectory's energy.", "known_errors": ["Against 15 barriers of small molecules on Ru, Rh, Ir and NiAl, derived from measurements (three are those of functionals that match molecular beams, one of them RPBE), the mean absolute error was 0.41 eV (46% of the mean size) in rev-vdW-DF2, 0.50 (55%) in r²SCAN+rVV10, 0.35 (39%) in optB88-vdW and 0.16 (18%) in RPBE. On average rev-vdW-DF2 put the 7 from the gas 0.56 eV (77%) too low, the 5 splittings on the surface 0.29 eV (31%) too low and the 3 recombinations 0.28 eV (22%) too high. In rev-vdW-DF2, 29 differences between them of over 0.2 eV (0.87 on average) were 58% off, and 86% had the right sign. So rev-vdW-DF2 missed our pass mark (0.2 eV and 25%, with differences under 50% off and 85% right in sign). RPBE met it. Trends between faces are barely tested. No measured case had a halogen, a precursor or a large ligand, or was on Mo or a silicide.", "A random 162 steps were searched again on PET-MAD alone, about three times as hard and from another seed. In rev-vdW-DF2 its top was over 0.1 eV lower (about 14% of a typical barrier) in 24, and that much higher in 11. Only 10 of the lower ones were converged saddles that lead to the products, and those were at most 0.5 eV lower.", "As a test of the program alone, VASP made r²SCAN+rVV10 single points on the same structures for 1099 steps of smaller fragments without spin. Its barriers differed from our DFT code's by a mean 0.004 eV (0.6% of their mean size), and by at most 0.03."], "outcome": "The top is a saddle that was converged on DFT's forces, with a negative curvature along its mode. DFT relaxations from its two sides gave the structures before and after it. Those could stop at 0.05 eV/Å, so either may be a shelf and no true minimum.", "top_above_the_reactants_eV": {"rev-vdW-DF2": 0.7, "r²SCAN+rVV10": 0.77, "optB88-vdW": 0.71, "RPBE": 0.53, "range": "0.24 eV, 35% of their mean size (0.07 eV without RPBE)"}, "reaction_energy_eV": {"rev-vdW-DF2": -0.66, "r²SCAN+rVV10": -0.68, "optB88-vdW": -0.6, "RPBE": -0.77, "range": "0.17 eV, 25% of their mean size (0.08 eV without RPBE)", "signs": "agree"}, "rates": {"about": "By transition-state theory, at kT/h over the highest in free energy of the top and the two sides, with no tunnelling, diffusion or count of equivalent paths. Where two fragments meet, a constant is per site, and is to be multiplied by both coverages. The adsorbate's atoms vibrate harmonically on a rigid slab, with imaginary modes and those under 50 cm⁻¹ raised to that, which understates the entropy of what is loosely bound.", "°C": [200, 300, 400], "forward": {"rev-vdW-DF2_zero_point_change_to_the_top_eV": -0.08, "rev-vdW-DF2_prefactor_over_the_top_at_300_°C_per_s": "2.4e+13", "log10_rate_constant_per_s": {"rev-vdW-DF2": [6.7, 8.0, 8.8], "r²SCAN+rVV10": [6.0, 7.3, 8.3], "optB88-vdW": [6.6, 7.9, 8.8], "RPBE": [8.6, 9.5, 10.1], "range": [2.6, 2.2, 1.8], "range_without_RPBE": [0.7, 0.7, 0.5]}}, "backward": {"rev-vdW-DF2_zero_point_change_to_the_top_eV": 0.03, "rev-vdW-DF2_prefactor_over_the_top_at_300_°C_per_s": "6.0e+12", "log10_rate_constant_per_s": {"rev-vdW-DF2": [-2.1, 0.5, 2.3], "r²SCAN+rVV10": [-3.0, -0.3, 1.7], "optB88-vdW": [-1.5, 1.0, 2.7], "RPBE": [-1.4, 1.1, 2.8], "range": [1.6, 1.4, 1.1], "range_without_RPBE": [1.5, 1.3, 1.0]}}}, "in_rev-vdW-DF2": {"apart": {"CCHCHCHCO*": "C to 3 Rh (×2); C to 1 Rh (×3); O to 1 Rh", "CHCHCHC*": "C to 3 Rh (×2); C to 1 Rh (×2)", "CO*": "C to 3 Rh"}, "along_the_path": {"before": {"eV_against_the_top_on_the_structures_mesh": -0.47, "parting_C6–C8_Å": 1.5, "bonded": "C to 3 Rh; C to 1 Rh (×4)"}, "top": {"eV_against_the_top_on_the_structures_mesh": 0.0, "parting_C6–C8_Å": 1.82, "bonded": "C to 3 Rh; C to 1 Rh (×3); C to 2 Rh"}, "after": {"eV_against_the_top_on_the_structures_mesh": -1.22, "parting_C6–C8_Å": 2.98, "bonded": "C to 3 Rh (×2); C to 1 Rh (×2); C to 2 Rh"}}, "at_the_top": {"bonds_to_the_slab_Å": {"C1–Rh(s)": [1.96, 1.98, 2.06], "C2–Rh(s)": [2.15], "C4–Rh(s)": [2.15], "C6–Rh(s)": [2.15, 2.2], "C8–Rh(s)": [1.85]}, "own_bonds_Å": {"C1–C2": 1.43, "C2–H3": 1.1, "C2–C4": 1.5, "C4–H5": 1.1, "C4–C6": 1.44, "C6–H7": 1.1, "C6–C8": 1.82, "C8–O9": 1.17}, "bader_charge_e": -0.55, "bader_charges_e": {"C1": -0.33, "C2": -0.06, "H3": 0.07, "C4": -0.05, "H5": 0.07, "C6": -0.21, "H7": 0.07, "C8": 0.96, "O9": -1.08}, "work_function_eV": {"clean": 5.43, "with_it": 5.06}, "d_band_centre_of_the_bonded_atoms_when_clean_eV": -1.77, "largest_move_of_a_slab_atom_Å": 0.26, "wavenumbers_cm-1": "415i 61 134 223 278 347 388 411 430 457 502 540 556 604 750 816 905 917 1083 1135 1166 1276 1292 1872 2993 2998 3007", "structure_Å": "C1 0.00 0.00 1.25; C2 -1.15 -0.27 2.04; H3 -1.17 -1.10 2.76; C4 -2.20 0.79 2.14; H5 -1.98 1.65 2.79; C6 -3.58 0.51 1.86; H7 -4.37 1.07 2.39; C8 -4.05 -1.23 2.09; O9 -4.14 -1.73 3.14; Rh(s) -1.34 -0.93 0.00; Rh(s) 1.38 -0.89 0.14; Rh(s) 0.04 1.54 0.04; Rh(s) -2.67 1.47 0.16; Rh(s) -4.05 -0.92 0.26"}}, "run_times": ["a search for a fragment's poses with the learned potential PET-MAD (73 atoms): 494 s on 16 vCPUs (AMD EPYC).", "a search for a step's saddles with the learned potential PET-MAD (73 atoms): 325 s on 16 vCPUs (AMD EPYC).", "rev-vdW-DF2 search for a saddle and its ends in our DFT code, with the learned potential PET-MAD choosing the steps (73 atoms): 677 s on 16 vCPUs (AMD EPYC).", "rev-vdW-DF2 relaxation of a slab in our DFT code (64 atoms): 27 s on 16 vCPUs (AMD EPYC).", "rev-vdW-DF2 single point on a slab in our DFT code, with a search for lower electronic states, 3 runs (64 to 73 atoms): 21 to 254 s each on 16 vCPUs (AMD EPYC).", "r²SCAN+rVV10 single point on a slab in our DFT code, with a search for lower electronic states, 2 runs (64 to 73 atoms): 103 to 124 s each on 16 vCPUs (AMD EPYC).", "optB88-vdW single point on a slab in our DFT code, with a search for lower electronic states, 2 runs (64 to 73 atoms): 43 to 51 s each on 16 vCPUs (AMD EPYC).", "RPBE single point on a slab in our DFT code, with a search for lower electronic states, 2 runs (64 to 73 atoms): 26 to 43 s each on 16 vCPUs (AMD EPYC).", "searches for saddles and their ends with a learned potential, and not DFT (73 atoms): 21 s on one shared H100.", "rev-vdW-DF2 force constants of an adsorbate by finite differences in our DFT code, 2 runs (73 atoms): 254 to 368 s each on 16 vCPUs (AMD EPYC)."]}